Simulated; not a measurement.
{"formula": "Ca2FeGaO5", "space_group": "Pnma", "property": "surface energy and band edges", "of": {"face": "(0 1 0)", "terminations": ["O, with Fe at 0.24 Å beneath it as cut", "Ca, with O at 0.50 Å beneath it as cut"]}, "method": {"name": "r²SCAN+U (U = 2.5 eV on Fe) on a slab", "program": "dft"}, "notes": ["The cut breaks 26.3 Ca–O (2.42 to 2.76 Å) and 6.6 Fe–O (2.13 Å) bonds per nm², for the two new faces together.", "The slab's two sides differ, so its energy and stress are their means, and any pair of numbers is in the order of the terminations.", "With a U, the d or f electrons at a face may have several states, and no other was sought.", "The slab is bare and stoichiometric. A learned potential (PET-OMat) chose its cut.", "The remaining notes are on the crystal's structure and ground state.", "In our tests on oxides, the gap in r²SCAN with a U missed measured ones by 0.5 eV on average, and was about as often too wide as too narrow.", "r²SCAN+U can choose the wrong magnetic order, or give one to a crystal that really has none."], "caution": "Some of these results are doubtful; see the notes after them.", "values": {"mean_surface_energy_J_per_m2": null, "ionisation_energy_eV": null, "electron_affinity_eV": null}, "structure": {"cell": {"a": 5.41, "b": 14.592, "c": 5.62}, "sites": [["Ca", "8d", 0.0225, 0.1087, 0.4745], ["Fe", "4a", 0, 0, 0], ["Ga", "4c", 0.0472, 0.25, 0.932], ["O", "4c", 0.3923, 0.25, 0.8697], ["O", "8d", 0.0331, 0.6427, 0.9227], ["O", "8d", 0.2338, 0.5166, 0.2667]], "relaxed_in": "r²SCAN+U (U = 2.5 eV on Fe)", "starting_structure": "a calculated one from the Materials Project", "slab": {"atoms": 72, "thickness_A": 29.2, "surface_cell": {"a": 5.41, "b": 5.62, "gamma": 90.0}}}, "ground_state": {"method": "r²SCAN+U", "program": "dft", "energy_above_hull_meV_per_atom": 0, "magnetic_order": "antiferromagnetic"}, "notes_on_the_results": {"notes": ["As cut, the slab has an electric field inside, from a polar cut or from charge that passes between its sides, and it wasn't relaxed. Another termination of this face needn't have one. Such a field tilts a slab's levels, and makes its energy depend on its thickness. So its figures are unreliable, and none is given as a value."], "on_the_method": {"known_error": "None applies, since it gives no value."}}, "run_times": {"this_property": ["The learned potential PET-OMat, first guess at the structure, which DFT may not use (36 atoms): 9 s on 4 vCPUs (Intel Xeon).", "The learned potential PET-OMat, screening and relaxations of candidate slabs, 4 runs: from 2.8 min (at most 96 atoms, 1 face) to 12 min (at most 200 atoms, 10 faces) on 16 vCPUs (AMD EPYC), summing to 22 min.", "r²SCAN+U relaxation in a fixed cell, 6 runs (spin-polarised, cell with vacuum): from 1.7 min (72 atoms, 6 k-points, 7 steps) to 15 min (144 atoms, 10 k-points, 6 steps) on 16 vCPUs (AMD EPYC), summing to 29 min.", "r²SCAN+U single point, 18 runs (spin-polarised): from 20 s (36 atoms, 32 k-points) to 15 min (72 atoms, 100 k-points, cell with vacuum) on 16 vCPUs (AMD EPYC), summing to 61 min.", "r²SCAN+U single point with band energies, 4 runs (spin-polarised): from 15 s (36 atoms, 18 k-points, bands at 1 k-point) to 23 min (144 atoms, 18 k-points, bands at 22 k-points, cell with vacuum) on 16 vCPUs (AMD EPYC), summing to 40 min.", "HSE06 single point with band energies (36 atoms, 18 k-points, bands at 3 k-points, spin-polarised): 94 s on 16 vCPUs (AMD EPYC).", "HSE06 single point, 3 runs (72 atoms, spin-polarised, cell with vacuum): from 3.7 min (3 k-points) to 8.0 min (6 k-points) on 16 vCPUs (AMD EPYC), summing to 17 min.", "Together these used 45 vCPU-hours.", "These runs were for 4 cuts of its faces together."]}}